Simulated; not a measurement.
{"material": "amorphous Al₄₉Zr₂₀K₁₇B₁₄ oxide", "family": "silicate glasses and oxynitrides", "design": {"base": "Al", "second": "B", "second_percent": 14, "third": "K", "third_percent": 17, "fourth": "Zr", "fourth_percent": 20, "nitrogen": 0}, "nominal_atomic_percent": {"Al": 20.16, "B": 5.76, "K": 7.0, "O": 58.85, "Zr": 8.23}, "method": "One cell of this glass, which learned potentials quenched from the melt and DFT then relaxed. One cell's values scatter about the glass's. Springs kept the hot anions from pairing. So fast a quench leaves more disorder than a real glass has, and the composition may really crystallise or unmix. VASP then calculated the cells in r²SCAN+rVV10 at one k-point, without spin. A cell counts as relaxed if no force is over 0.15 eV/Å. A learned potential proposes how the ions follow a strain or a field, and directions in which it slides are pinned. That can leave one cell's modulus a fifth too high. The moduli are Voigt's averages, an upper bound. Neighbours are counted within 1.32 times the cation's usual distance to its three nearest anions, and their means are over the cations. The mean bond length averages each kind of bond's median. The formation energy is from the elements' crystals and molecules, whose runs had their own cutoff and k-meshes, with no correction. The electrons' responses are plain r²SCAN's. The spectrum is of independent electrons on a finer mesh, with the empty bands raised by HSE06's shift. Tauc's line is fitted where α is 30,000 to 200,000 per cm, and no gap is given where it ends well below the cells' lowest transitions. The index is at 633 nm, from ε∞ in a finite field, with that spectrum's dispersion.", "check_against_measurements": {"summary": "Against measurements on dense films and bulk glasses of oxides and oxynitrides, this method's mean error, and its root-mean-square error in a change, were: density 1% low and 5% (45 cases); Young's modulus 18% low and 21% (29 cases); index 1% high and 3% (34 cases); dielectric constant κ 3% low and 37% (76 cases); Tauc gap 13% low and 23% (31 cases, and 1 with no value). Over amorphous materials of all sorts, they were 1% high and 2% for 50 bond lengths, and 1% high and 13% for 53 coordination numbers. No formation energy or thermal conductivity was compared.", "properties": {"density": {"bar": "met", "least_change_taken_as_resolved": "12%"}, "Young's modulus": {"bar": "missed, with an error in a change of 21% (23% among films), against a bar of 11% and 64% for predicting no change", "least_change_taken_as_resolved": "26%"}, "refractive index": {"bar": "missed, with an error in a change of 4.1% among films, against a bar of 3.5% and 19% for predicting no change", "least_change_taken_as_resolved": "7%"}, "dielectric constant κ": {"bar": "missed, with an error in a change of 37% (45% among films), against a bar of 15% and 90% for predicting no change", "least_change_taken_as_resolved": "57%"}, "Tauc gap": {"bar": "missed, with an error in a change of 23%, against a bar of 9% and 39% for predicting no change", "least_change_taken_as_resolved": "26%"}, "mean bond length": {"bar": "missed, with an error in a change of 2.7% among films, against a bar of 2% and 22% for predicting no change", "least_change_taken_as_resolved": "4%"}, "mean coordination number": {"bar": "missed, with an error in a change of 13% (15% among films), against a bar of 10% and 69% for predicting no change", "least_change_taken_as_resolved": "17%"}}}, "atoms_in_the_cell": {"Al": 19, "B": 6, "K": 7, "O": 57, "Zr": 8}, "density_g_per_cm3": 3.314, "youngs_modulus_gpa": 93.177, "mean_coordination": 5.125, "mean_bond_length_angstrom": 2.115, "formation_energy_ev_per_atom": -3.1, "static_dielectric_constant": 9.449, "refractive_index": 1.719, "tauc_gap_ev": 5.515, "bulk_modulus_gpa": 71.253, "shear_modulus_gpa": 36.339, "electronic_dielectric_constant": 2.895, "hse06_gap_between_levels_at_gamma_ev": 5.072, "failures": [], "structure_from_the_learned_potential": {"cubic_cell_side_angstrom": 10.821, "positions_angstrom": {"Al": [[8.681, 8.121, 7.024], [6.384, 3.665, 6.729], [3.337, 9.873, 1.122], [2.768, 1.729, 8.633], [3.635, 2.506, 0.997], [8.839, 9.185, 9.515], [4.815, 1.185, 6.364], [3.512, 6.008, 2.652], [5.661, 5.076, 0.859], [10.644, 1.831, 8.441], [1.535, 4.341, 7.538], [7.867, 0.695, 7.182], [5.588, 3.457, 3.716], [2.513, 10.641, 5.844], [9.965, 6.174, 8.063], [7.045, 6.035, 8.796], [9.39, 1.761, 0.665], [8.184, 3.372, 9.004], [0.751, 0.015, 10.607]], "B": [[0.964, 5.98, 2.753], [3.262, 8.136, 7.07], [8.544, 9.812, 5.182], [1.689, 4.409, 4.716], [7.718, 3.498, 2.2], [10.424, 10.643, 6.597]], "K": [[9.92, 8.628, 1.638], [8.168, 6.341, 4.046], [2.49, 7.31, 9.899], [6.259, 0.49, 10.373], [0.37, 4.544, 0.302], [0.594, 7.856, 4.955], [9.588, 3.189, 5.292]], "O": [[0.75, 5.66, 8.395], [9.738, 9.479, 6.206], [2.41, 0.646, 4.177], [0.801, 0.13, 6.203], [3.824, 7.147, 3.987], [3.194, 0.929, 7.118], [7.121, 7.531, 7.942], [10.047, 1.486, 3.348], [1.551, 5.593, 4.014], [4.915, 2.443, 2.306], [4.344, 4.089, 0.28], [4.486, 10.351, 5.382], [6.571, 7.941, 2.678], [9.719, 0.72, 7.429], [2.361, 4.54, 5.932], [2.755, 3.545, 8.532], [9.448, 2.337, 9.709], [3.857, 9.45, 2.769], [1.963, 6.195, 1.812], [6.16, 4.504, 5.223], [5.069, 2.696, 7.342], [6.774, 4.529, 2.09], [8.132, 0.383, 5.439], [7.568, 8.847, 5.677], [6.677, 3.213, 9.852], [9.608, 7.84, 8.635], [6.096, 0.358, 7.267], [4.186, 8.693, 7.964], [10.054, 10.219, 10.115], [2.109, 3.085, 1.68], [8.751, 3.308, 1.347], [6.194, 10.613, 3.302], [5.462, 7.57, 5.754], [10.503, 6.227, 2.624], [5.949, 4.984, 7.885], [1.808, 9.587, 0.359], [8.939, 9.644, 3.849], [1.131, 3.27, 4.3], [1.237, 1.081, 9.213], [8.23, 0.618, 1.252], [4.214, 4.696, 3.646], [7.733, 8.652, 10.755], [7.797, 2.66, 7.346], [6.376, 6.12, 10.414], [3.954, 1.829, 9.972], [3.258, 0.774, 1.522], [7.877, 9.919, 8.184], [4.697, 9.237, 0.197], [9.399, 6.585, 6.441], [2.444, 8.923, 6.34], [0.24, 3.172, 7.475], [8.617, 5.112, 8.797], [3.215, 6.762, 6.985], [4.705, 6.433, 1.432], [5.083, 2.068, 4.829], [7.422, 2.741, 3.337], [0.243, 1.25, 0.96]], "Zr": [[6.087, 7.971, 0.759], [4.815, 3.618, 9.169], [4.383, 0.72, 3.364], [4.321, 5.89, 5.491], [8.185, 0.637, 3.224], [5.972, 9.071, 7.188], [5.306, 8.729, 3.995], [1.168, 1.783, 2.898]]}}, "structure_relaxed_by_dft": {"cubic_cell_side_angstrom": 10.77, "positions_angstrom": {"Al": [[8.618, 8.054, 6.964], [6.363, 3.659, 6.697], [3.313, 9.827, 1.114], [2.772, 1.733, 8.592], [3.605, 2.507, 0.979], [8.791, 9.138, 9.461], [4.787, 1.207, 6.335], [3.436, 5.996, 2.668], [5.593, 5.087, 0.892], [10.605, 1.831, 8.386], [1.539, 4.347, 7.497], [7.833, 0.717, 7.151], [5.569, 3.453, 3.676], [2.51, 10.56, 5.827], [9.919, 6.141, 8.027], [7.008, 6.034, 8.772], [9.365, 1.767, 0.661], [8.152, 3.368, 8.984], [0.756, 0.002, 10.532]], "B": [[0.928, 5.927, 2.684], [3.266, 8.067, 7.095], [8.5, 9.763, 5.146], [1.697, 4.353, 4.666], [7.687, 3.491, 2.182], [10.372, 10.568, 6.573]], "K": [[9.911, 8.556, 1.623], [8.13, 6.281, 4.009], [2.548, 7.211, 9.908], [6.223, 0.52, 10.301], [0.356, 4.521, 0.236], [0.623, 7.738, 4.986], [9.534, 3.14, 5.242]], "O": [[0.758, 5.653, 8.369], [9.668, 9.41, 6.179], [2.419, 0.613, 4.172], [0.802, 0.083, 6.171], [3.767, 7.122, 4.013], [3.178, 0.928, 7.08], [7.085, 7.506, 7.894], [10.006, 1.467, 3.285], [1.576, 5.514, 3.911], [4.9, 2.421, 2.271], [4.285, 4.107, 0.287], [4.496, 10.294, 5.38], [6.55, 7.889, 2.695], [9.674, 0.716, 7.392], [2.355, 4.549, 5.886], [2.744, 3.546, 8.498], [9.423, 2.337, 9.661], [3.86, 9.4, 2.745], [1.919, 6.228, 1.756], [6.138, 4.488, 5.189], [5.024, 2.718, 7.305], [6.723, 4.513, 2.093], [8.1, 0.394, 5.408], [7.496, 8.81, 5.626], [6.642, 3.203, 9.823], [9.556, 7.802, 8.578], [6.068, 0.402, 7.242], [4.177, 8.659, 7.989], [10.004, 10.174, 10.045], [2.085, 3.107, 1.672], [8.72, 3.317, 1.323], [6.174, 10.553, 3.277], [5.413, 7.527, 5.769], [10.403, 6.121, 2.59], [5.927, 4.984, 7.842], [1.791, 9.514, 0.355], [8.916, 9.583, 3.816], [1.14, 3.204, 4.296], [1.243, 1.072, 9.15], [8.184, 0.629, 1.214], [4.194, 4.676, 3.618], [7.707, 8.577, 10.706], [7.766, 2.664, 7.325], [6.298, 6.102, 10.37], [3.938, 1.84, 9.942], [3.178, 0.782, 1.535], [7.82, 9.89, 8.154], [4.686, 9.243, 0.178], [9.348, 6.519, 6.398], [2.463, 8.848, 6.337], [0.248, 3.175, 7.422], [8.572, 5.106, 8.783], [3.228, 6.686, 7.041], [4.641, 6.447, 1.456], [5.065, 2.066, 4.795], [7.398, 2.727, 3.318], [0.264, 1.247, 0.927]], "Zr": [[6.045, 7.959, 0.779], [4.797, 3.656, 9.137], [4.371, 0.709, 3.341], [4.307, 5.841, 5.491], [8.142, 0.616, 3.186], [5.932, 9.074, 7.179], [5.288, 8.669, 4.012], [1.189, 1.749, 2.856]]}}, "run_times": ["melt and quench on the learned potential PET-MAD-S 1.6 (with VASP's single points, to correct its pressure), 6 runs (97 to 102 atoms): 3,755 to 4,292 s each on 4 vCPUs (Intel Xeon).", "r²SCAN+rVV10 relaxation in VASP, 6 runs (97 to 102 atoms): 230 to 566 s each on 16 vCPUs (AMD EPYC, Intel Xeon).", "r²SCAN response to a field in VASP, 4 runs (97 to 102 atoms): 965 to 1,286 s each on 16 vCPUs (AMD EPYC, Intel Xeon).", "r²SCAN response to a field in VASP (again, by damped steps, as the Born charges had missed their sum rule) (102 atoms): 3,310 s on 16 vCPUs (AMD EPYC).", "r²SCAN+rVV10 force constants in VASP, 4 runs (97 to 102 atoms): 415 to 644 s each on 16 vCPUs (AMD EPYC, Intel Xeon).", "r²SCAN+rVV10 elastic constants in VASP, 5 runs (97 to 102 atoms): 821 to 1,322 s each on 16 vCPUs (AMD EPYC, Intel Xeon).", "HSE06 levels in VASP, 4 runs (97 to 102 atoms): 180 to 207 s each on 16 vCPUs (AMD EPYC, Intel Xeon).", "r²SCAN optical spectrum in VASP, 4 runs (97 to 102 atoms): 397 to 842 s each on 16 vCPUs (AMD EPYC, Intel Xeon).", "r²SCAN+rVV10 elastic constants in VASP, with no result: 1,066 s on 16 vCPUs (AMD EPYC)."]}